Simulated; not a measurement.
{"formula": "InSiSe3", "space_group": "C2/m", "property": "point defect", "of": {"defect": "Cl on Se's site", "site": ["Se", "4i", 0.3118, 0, 0.3888]}, "method": {"name": "DD-RSH-CAM supercell at one k-point, with the atoms held where r²SCAN+rVV10 left them after a search in PBEsol, and corrected for its size", "program": "VASP 6.6.1, with our DFT code for the band gap and the permittivities, and pydefect 0.10.1 for the correction", "known_error": "Seventeen donors' levels were 0.19 eV from measured ones on average, but the six deeper than 0.1 eV were 0.4 off and the worst 1.7."}, "notes": ["Only the nearest neighbours are listed, so longer bonds may be left out."], "caution": "The crystal's structure or ground state is in some doubt; see the notes after the results.", "structure": {"cell": {"a": 13.063, "b": 3.724, "c": 10.424, "beta": 91.78}, "sites": [["In", "4i", 0.0912, 0, 0.4362], ["Si", "4i", 0.403, 0, 0.2054], ["Se", "4i", 0.1432, 0, 0.9197], ["Se", "4i", 0.3118, 0, 0.3888], ["Se", "4i", 0.4239, 0, 0.7574]], "relaxed_in": "r²SCAN+rVV10", "starting_structure": "a calculated one from the Alexandria database"}, "values": {"host_band_gap_eV": 1.44, "stable_charges": [1, -1], "transition_levels": [{"charges": "+1/-1", "above_valence_band_eV": 1.31, "below_conduction_band_eV": 0.13}]}, "ground_state": {"method": "r²SCAN+rVV10", "program": "our DFT code", "energy_above_hull_meV_per_atom": 112, "magnetic_order": "none"}, "notes_on_the_results": {"notes": ["Charges from +1 to −1 were calculated, in a supercell of 50 atoms whose images lie 10.4 Å apart. There, at one mean-value k-point, away from Γ, VASP relaxed twelve defect structures with PBEsol, and then, with r²SCAN+rVV10, the best at each charge that the defect held. A relaxation stops, often at its first step in the second functional, once it is predicted to gain under 4 meV more in the first or 8 meV in the second, and that gain is counted. One that runs out of steps may have up to 50 meV left. The size correction (after Kumagai and Oba) uses a static permittivity of 8.6 to 19.3 by axis. Of three sites it is on the one that is lowest at a charge of +1, by 0.20 and 0.75 eV in PBEsol. Its other charges were started only there, and on another site its levels may differ.", "VASP then ran DD-RSH-CAM on three of the defect's structures and on the perfect cell, with the atoms held. Those are the states that were stable in r²SCAN or might become so, and the hybrid hasn't tested any other charge. The valence-band top is the perfect cell's highest level, moved by r²SCAN's step from its k-point to the true top, and the gap of 1.4 eV is DD-RSH-CAM's by our DFT code. DD-RSH-CAM's share of exact exchange falls from 100% at short range to 13% at long range, which is the inverse of the crystal's electronic permittivity, and is half way between at 0.4 Å.", "As the Fermi level rises through the gap, the defect's charge goes from +1 to −1. (+1/−1) lies 1.31 eV above the valence-band top and 0.13 eV below the conduction-band bottom. It takes more than one electron at once (negative U), and there the charge 0 lies 0.11 eV higher by a hydrogen-like estimate.", "Counting from the valence-band top, the study from r²SCAN+rVV10's energies, in HSE06's gap of 1.3 eV, has (+1/−1) at 1.06 eV. That puts (+1/−1) 0.19 eV below HSE06's conduction-band bottom.", "At a charge of +1, it has 1 Si at 2.10 Å, where Se had 1 Si at 2.28 Å, and lies 0.4 Å off the site. At a charge of −1, it has 3 In at 2.62 to 2.94 Å, where Se had 1 Si at 2.28 Å and 2 In at 2.87 Å (of which 1 Si is now 3.97 Å away), and one Si atom has moved 1.6 Å away from the defect's site.", "At a charge of −1 the extra electrons spread widely from each of the search's usual starting structures that settled in PBEsol, whose conduction band lies too low. So three distorted starting structures were relaxed again at a k-point where that band lies 0.48 eV higher. The lowest structure that kept those electrons localised was relaxed in r²SCAN+rVV10 at the usual k-point, and kept them there too.", "The remaining notes are on the crystal's structure and ground state.", "The crystal lies 112 meV per atom above another structure of this formula, one built by analogy with a form of InSiTe₃, in space group P-31m.", "At its size, the gap in r²SCAN+rVV10 is typically 20 to 40% too narrow, by our tests, and can be under half the real one."]}, "run_times": {"this_property": ["Our DFT code, r²SCAN DFPT permittivity and Born charges with their ground state (10 atoms, 96 k-points, further k-points of its own for the field's response): 38 s on 16 vCPUs (AMD EPYC).", "Our DFT code, RPA@r²SCAN dielectric matrix at one q-point with its ground state (10 atoms, 3 k-points, 1,057 empty bands, 150 eV screening cutoff): 30 s on 16 vCPUs (Intel Xeon).", "Our DFT code, DD-RSH-CAM single point (10 atoms, 80 k-points): 1.8 min on 16 vCPUs (AMD EPYC).", "Our DFT code, DD-RSH-CAM's screened stand-in single point with band energies (10 atoms, 80 k-points, bands at 4 k-points): 4.5 min on 16 vCPUs (Intel Xeon).", "Our DFT code, r²SCAN single point, 2 runs (10 atoms): 14 s (40 k-points) and 23 s (160 k-points) on 4 vCPUs (AMD EPYC).", "Our DFT code, r²SCAN single point with band energies (10 atoms, 40 k-points, bands at 100 k-points): 13 s on 16 vCPUs (AMD EPYC).", "Our DFT code, r²SCAN single point with band energies, 2 runs (10 atoms, 40 k-points): 21 s (bands at 54 k-points) and 25 s (bands at 50 k-points) on 4 vCPUs (AMD EPYC).", "Our DFT code, HSE06 single point with band energies (10 atoms, 80 k-points, bands at 4 k-points): 3.2 min on 16 vCPUs (AMD EPYC).", "Our DFT code, r²SCAN single point with band energies (10 atoms, 96 k-points, bands at 4 k-points): 28 s on 4 vCPUs (Intel Xeon).", "Our DFT code, r²SCAN DFPT Γ-point phonons, permittivity and Born charges with their ground state (10 atoms, 96 k-points, further k-points of its own for the field's response): 44 s on 16 vCPUs (AMD EPYC).", "pydefect, finite-size charge corrections, 14 runs: 2 s each on 4 vCPUs, summing to 28 s.", "Its runs, timed or not, include those on the perfect crystal, and the semilocal search for the defect's structures."]}}